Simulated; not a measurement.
{"formula": "Cs3PaPu2Se6", "space_group": "C2/m", "property": "orbital make-up of the electronic states", "method": {"name": "r²SCAN+rVV10, with Löwdin's projections of the states", "program": "our DFT code", "known_error": "In our tests on 61 crystals, our DFT code and VASP agreed within 0.05 eV on a centre and 1 point on a share nine times in ten, but another choice of orbitals often changes a share by 10 to 60% of itself, and typically moves a centre by 0.1 eV, or by 0.3 for an early metal's d and 0.7 for a metal's p."}, "notes": ["Our DFT code projects the states on free atoms' orbitals, made orthogonal by Löwdin's method, and our own script averages over energy, so counts and shares are approximate.", "A shell's centre is the mean energy of the middle 80% of its filled states, over all its element's atoms, and its marks are the means around their 10% and 90% points. Its count includes its share of the bonds, so a formally empty shell has one too.", "Energies are from the Fermi level, and states are counted down to −12 eV, or −17 for Cs 5p, Pa 6d, Pu 6d and Se 4p. A shell may have gaps between its marks, so its centre is a mean and needn't be a level. Weight in a distant band can pull a mark far out, and the centre too.", "In reality the 5f states of Pa and Pu are much changed by spin–orbit coupling and by correlation, which are left out, so their figures are only a rough guide.", "Densities of states are of both spins, and are converged to about 5%, except beside narrow peaks and in dips. Those at the Fermi level are averaged over about 0.1 eV, so beside a steep edge they take in its tail.", "The empty d shell of Cs isn't projected on, though those of Ca, Sr and Ba are. So the other atoms' figures take in part of that weight, and can read up to about a fifth higher than they would beside one of those three.", "The rest of the states lies in shells that aren't named, such as most elements' outer s, or in no orbital, as between the atoms. Most metals' empty p shells aren't projected on, so their neighbours' counts and shares take in part of that weight.", "The d shells of Pa and Pu are wide enough to take in part of the neighbours' states, so their weight in the filled states and at the Fermi level can be too high.", "These states are calculated without spin–orbit coupling, which would split Cs 5p and Se 4p.", "The remaining notes are on the crystal's structure and ground state.", "Few compounds of Pa have been made, so a missing competing phase is likelier than usual.", "A partly filled 5f shell has several states in r²SCAN, and a calculation can end in one that is up to 0.1 eV per atom above the lowest, with another gap and another ranking of the magnetic orders.", "The ground state's moments on protactinium and plutonium are the spins alone, without the orbital moments that spin–orbit coupling brings. The real moments on protactinium and plutonium, and their order, may be quite different, or they may vanish.", "r²SCAN+rVV10 can give a metal moments that are too large, or that the real one lacks, and can choose the wrong order."], "caution": "The crystal's structure or ground state is in some doubt; see the notes after the results.", "values": {"filled_shells": {"Cs 5p": {"electrons_per_atom": 6.0, "centre_eV": -10.31, "lower_mark_eV": -10.7, "upper_mark_eV": -10.1}, "Pa 6d": {"electrons_per_atom": 2.4, "centre_eV": null, "lower_mark_eV": null, "upper_mark_eV": -2.8}, "Pa 5f": {"electrons_per_atom": 1.8, "centre_eV": -1.39, "lower_mark_eV": -3.3, "upper_mark_eV": -0.4}, "Pu 6d": {"electrons_per_atom": 1.8, "centre_eV": null, "lower_mark_eV": null, "upper_mark_eV": -2.9}, "Pu 5f": {"electrons_per_atom": 5.5, "centre_eV": -0.91, "lower_mark_eV": -2.0, "upper_mark_eV": -0.3}, "Se 4p": {"electrons_per_atom": 4.7, "centre_eV": -3.53, "lower_mark_eV": -4.6, "upper_mark_eV": -2.8}}, "states_at_the_fermi_level_per_eV_per_atom": 0.83, "mean_states_per_eV_per_atom_in_ranges_from_the_fermi_level": {"−1.5 to 0 eV": 0.67, "−0.3 to 0 eV": 0.29, "0 to 0.3 eV": 0.41, "0 to 1.5 eV": 1.09}, "shares_at_the_fermi_level_percent": {"Pu 5f": 80, "Pa 5f": 8, "Pu 6d": 4, "Pa 6d": 4, "Se 4p": 2, "the rest": 3}, "states_at_the_fermi_level_per_eV_per_atom_of_its_element": {"Pa 6d": 0.38, "Pa 5f": 0.78, "Pu 6d": 0.21, "Pu 5f": 3.96, "Se 4p": 0.025}}, "structure": {"cell": {"a": 7.486, "b": 13.034, "c": 8.678, "beta": 106.83}, "sites": [["Cs", "2a", 0, 0, 0], ["Cs", "4g", 0, 0.3303, 0], ["Pa", "2d", 0, 0.5, 0.5], ["Pu", "4h", 0, 0.1663, 0.5], ["Se", "4i", 0.2385, 0, 0.6901], ["Se", "8j", 0.2247, 0.338, 0.6893]], "relaxed_in": "r²SCAN+rVV10", "starting_structure": "a calculated one from the Alexandria database"}, "ground_state": {"method": "r²SCAN+rVV10", "program": "our DFT code", "energy_above_hull_meV_per_atom": 0, "magnetic_order": "ferromagnetic", "kind_of_order_is_decided_in_this_method": false}, "notes_on_the_results": {"notes": ["Part of Pa 6d lies far down, among the s bands, which pull its lower mark down to −13.6 eV, and can pull its centre too, which comes out at −5.04 eV, so neither is given as a value.", "Part of Pu 6d lies far down, among the s bands, which pull its lower mark down to −13.6 eV, and can pull its centre too, which comes out at −5.33 eV, so neither is given as a value.", "Within 1.5 eV of the Fermi level the density of states, per eV and atom and averaged over about 0.1 eV, is highest (2.35) at +1.20 eV. It stays above half of that from +0.98 to +1.43 eV. Unaveraged, it is under 0.002, as in a gap or a very light band, from about −0.38 to −0.08 eV.", "The remaining notes are on the crystal's structure and ground state.", "The magnetic order is undecided, since the states that were compared may fill their orbitals differently.", "The ground state's Fermi level lies less than 0.1 eV above a gap of about 0.3 eV, with 1 electron between them for every 12 atoms. r²SCAN puts the filled 5f levels of protactinium and plutonium too high and the empty ones too low, which can close a gap, and then makes its magnetic order unreliable."]}, "run_times": {"this_property": ["Our DFT code, r²SCAN+rVV10 single point with density of states (12 atoms, 180 k-points, 968-point k-mesh for the density of states, spin-polarised): 8.2 min on 16 vCPUs (AMD EPYC)."]}}